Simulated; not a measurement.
{"formula": "HfRhCuIn", "space_group": "F-43m", "property": "plasma frequency and Fermi velocity", "method": {"name": "r²SCAN", "program": "The DFT code and BoltzTraP2 26.3.1", "known_error": "In our tests on 28 metals, its plasma frequencies missed the measured ones by 13% in the median and were mostly too high, most of all in the magnets Fe and FeSn, at 1.7 and 2.6 times the measured."}, "notes": ["BoltzTraP2 interpolated the bands from 120 irreducible k-points. The sums over the Fermi surface are at 300 K, without spin–orbit coupling. The plasma frequency is Drude's, unscreened. All electrons are taken to have one mean free path λ, which isn't calculated. Correlations that make electrons heavier are left out."], "structure": {"cell": {"a": 6.415}, "sites": [["Hf", "4a", 0, 0, 0], ["Rh", "4c", 0.25, 0.25, 0.25], ["Cu", "4d", 0.75, 0.75, 0.75], ["In", "4b", 0.5, 0.5, 0.5]], "relaxed_in": "r²SCAN", "starting_structure": "a calculated one from the Open Quantum Materials Database"}, "values": {"plasma_frequency_eV": 4.49, "rms_fermi_velocity_1e5_m_per_s": 4.84, "resistivity_times_mean_free_path_1e-16_ohm_m2": 12.0}, "ground_state": {"method": "r²SCAN", "program": "dft", "energy_above_hull_meV_per_atom": 47, "magnetic_order": "none"}, "notes_on_the_results": {"notes": ["On their own k-mesh, these sums have 0.54 states per eV and atom at the Fermi level."]}, "run_times": {"this_property": ["r²SCAN single point with band energies, 3 runs (4 atoms, 9×9×9 k-mesh): from 8 s (bands at 47 k-points) to 20 s (bands at 320 k-points) on 4 vCPUs (AMD EPYC), summing to 40 s.", "BoltzTraP2, band interpolation and Boltzmann transport, 2 runs (4 atoms, 4 bands): 6 s (47 irreducible k-points) and 6 s (120 irreducible k-points) on 4 vCPUs (Intel Xeon).", "Together these used 3.5 vCPU-minutes."]}}